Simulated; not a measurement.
{"formula": "Zr2Ni", "space_group": "I4/mcm", "property": "relaxed structure and ground state", "method": {"name": "vdW-DF3-opt2", "program": "VASP 6.6.1", "in_general": "The crystal is relaxed with density functional theory in VASP, a plane-wave PAW code, using vdW-DF3-opt2, a nonlocal van der Waals functional, with spin. DFT starts from a learned potential's guess (PET-MAD or PET-OMat) where that lies near the starting structure, and from the starting structure too where the guess goes far. A few collinear magnetic orders are tried wherever a moment survives, and the relaxation keeps the starting symmetry unless such an order lowers it. All this is at 0 K, for perfectly ordered crystals, without zero-point energy, spin–orbit coupling or a Hubbard U. VASP gives the energies, forces and stresses, and our own optimiser moves the atoms and the cell, with the stress corrected for the finite cutoff."}, "values": {"volume_Å3_per_atom": 17.97, "density_g_per_cm3": 7.43, "formation_energy_eV_per_atom": -0.363, "band_gap_eV": 0.0, "magnetic_order": "none"}, "structure": {"cell": {"a": 6.454, "c": 5.175}, "sites": [["Zr", "8h", 0.1624, 0.6624, 0], ["Ni", "4a", 0, 0, 0.25]], "relaxed_in": "vdW-DF3-opt2", "starting_structure": "a measured one from the Crystallography Open Database", "before_relaxation": {"space_group": "I4/mcm", "cell": {"a": 6.487, "c": 5.266}, "sites": [["Zr", "8h", 0.1641, 0.6641, 0], ["Ni", "4a", 0, 0, 0.25]]}}, "measured": ["Measured at an unlisted temperature: a = 6.487 Å and c = 5.266 Å (Zeitschrift für Physikalische Chemie (Frankfurt Am Main) 163, 219, 1989; COD 1539772). The relaxed volume is 2.7% smaller. In the measured cell, the relaxed fractional coordinates put every atom within 0.02 Å of its measured place."], "notes_on_the_results": {"notes": ["Relaxed Zr₂Ni: space group I4/mcm, 6 atoms in the primitive cell, 17.97 Å³ per atom, 7.43 g/cm³", "Neighbours: Zr has 4 Ni at 2.74 Å and 11 Zr at 2.96 to 3.42 Å. Ni has 2 Ni at 2.59 Å and 8 Zr at 2.74 Å.", "Formation energy: −0.363 eV per atom, from hcp Zr (space group P6_3/mmc) and ferromagnetic fcc Ni (space group Fm-3m).", "Magnetism: no moments. No lower state came from starting with parallel or opposed spins.", "Band gap (vdW-DF3-opt2): none, so it is a metal. The density of states at the Fermi level, averaged over about 0.1 eV, is 1.06 per eV per atom."]}, "run_times": {"this_calculation": ["VASP, vdW-DF3-opt2 single point, 16 runs: from 35 s (6 atoms, 45 k-points, spin-polarised, light settings) to 4.0 min (12 atoms, 108 k-points, spin-polarised, light settings) on 16 vCPUs, summing to 29 min.", "The learned potential PET-OMat, finite-difference Hessian to precondition DFT's relaxation (6 atoms): 8 s on 4 vCPUs (AMD EPYC).", "VASP, vdW-DF3-opt2 relaxation (6 atoms, 192 k-points, 3 steps): 4.4 min on 16 vCPUs (Intel Xeon).", "VASP, vdW-DF3-opt2 single point with band energies (6 atoms, 8×8×8 k-mesh, bands at 106 k-points): 2.4 min on 16 vCPUs (AMD EPYC).", "Together these used 9.4 vCPU-hours."]}}